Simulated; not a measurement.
{"formula": "CeAg2SnBr8", "space_group": "P2/m", "property": "electric field gradients and quadrupole couplings", "method": {"name": "r²SCAN+rVV10", "program": "dft", "known_error": "In our tests on 74 crystals, none a known magnet or with a U, 83 quadrupole couplings lay typically 10% from the measured ones, but small ones can be far off, and in four salts with nearly degenerate d orbitals Fe's Mössbauer splittings were mostly 1.6 to 3 times too large."}, "notes": ["The gradients are for atoms at rest. Vzz is the tensor's principal value of largest size. A coupling is the size of eQVzz/h, for the isotope's tabulated quadrupole moment Q (Stone, IAEA, INDC(NDS)-0833, 2021). A site's number counts its element's sites in the structure's order.", "Spin–orbit coupling is left out, which can move the gradients at and beside Ce and Sn. In our tests it moved some heavy elements' by next to nothing, and Bi's in Bi₂Se₃ by over half.", "The gradients are those of the magnetic state, whose order, uneven filling of the orbitals or slight distortion can give a site a gradient or an asymmetry that the structure's symmetry forbids. Where it makes a site's atoms differ, the largest is given. An NQR line leaves out the hyperfine field of that order, which would split it.", "The remaining notes are on the crystal's structure and ground state.", "r²SCAN leaves the 4f electron of trivalent Ce at the Fermi level, which can make an insulator a metal. A partly filled 4f shell has several states in r²SCAN, and a calculation can end in one that is up to 0.1 eV per atom above the lowest.", "Without a U, r²SCAN+rVV10 can turn an insulating oxide or halide with moments into a metal.", "r²SCAN+rVV10 can give a metal moments that are too large, or that the real one lacks, and can choose the wrong order."], "caution": "Some of these results are doubtful; see the notes after them.", "structure": {"cell": {"a": 6.472, "b": 8.454, "c": 6.824, "beta": 93.1}, "sites": [["Ag", "2i", 0, 0.2558, 0], ["Ce", "1g", 0.5, 0, 0.5], ["Sn", "1h", 0.5, 0.5, 0.5], ["Br", "2m", 0.2361, 0, 0.1538], ["Br", "2n", 0.2302, 0.5, 0.168], ["Br", "4o", 0.2584, 0.2515, 0.6616]], "relaxed_in": "r²SCAN+rVV10", "starting_structure": "a calculated one from the Alexandria database"}, "values": {"sites": {"Ag": {"Vzz_1e21_V_per_m2": 3.22, "asymmetry": 0.19}, "Ce": {"Vzz_1e21_V_per_m2": null}, "Sn": {"Vzz_1e21_V_per_m2": -6.36, "asymmetry": 0.32}, "Br1": {"Vzz_1e21_V_per_m2": -12.9, "asymmetry": 0.13, "Vzz_axis": "at 83° to its shortest bond (to Ag)", "isotope": "79Br", "quadrupole_coupling_size_MHz": 96.1, "highest_NQR_line_MHz": 48.2}, "Br2": {"Vzz_1e21_V_per_m2": 33.9, "asymmetry": 0.64, "Vzz_axis": "towards a neighbouring Sn", "isotope": "79Br", "quadrupole_coupling_size_MHz": 253, "highest_NQR_line_MHz": 135}, "Br3": {"Vzz_1e21_V_per_m2": -18.6, "asymmetry": 0.96, "Vzz_axis": "at 88° to its shortest bond (to Sn)", "isotope": "79Br", "quadrupole_coupling_size_MHz": 139, "highest_NQR_line_MHz": 79.6}}}, "ground_state": {"method": "r²SCAN+rVV10", "program": "dft", "energy_above_hull_meV_per_atom": 74, "magnetic_order": "ferromagnetic", "kind_of_order_is_decided_in_this_method": false}, "notes_on_the_results": {"notes": ["In 10²¹ V/m², Vzz comes out as −4.62 (asymmetry 0.98) at Ce. That isn't given as a value, since the f shell may be partly filled, and this calculation can't be relied on for which of its orbitals are filled.", "By Löwdin's projections, Br1's p orbital along the axis of Vzz holds 1.89 electrons, and the two across it 1.78 each on average; Br2's p orbital along the axis of Vzz holds 1.60 electrons, and the two across it 1.91 each on average; Br3's p orbital along the axis of Vzz holds 1.90 electrons, and the two across it 1.72 each on average. These counts move charge from anions to cations, so they compare only between sites with like neighbours, and to about 0.03 electron. In our tests such counts followed large changes of a gradient, but not always those of about 10%.", "At Ag and Sn, a coarser mesh of k-points may change the gradient by up to a quarter, or by 0.04 × 10²¹ V/m² where it is small.", "Where the asymmetry is near 1, Vzz's sign and axis say little.", "The remaining notes are on the crystal's structure and ground state.", "The magnetic order is undecided, since the lowest states are too close to rank with confidence.", "The ground state's Fermi level lies about 0.3 eV below a gap of about 0.6 eV, with 1 hole between them for every 12 atoms."]}, "run_times": {"this_property": ["r²SCAN+rVV10 single point with electric field gradients, 2 runs (12 atoms, spin-polarised): 2.6 min (240 k-points) and 6.7 min (500 k-points) on 16 vCPUs (Intel Xeon).", "r²SCAN+rVV10 single point (12 atoms, 240 k-points, spin-polarised): 2.5 min on 16 vCPUs (Intel Xeon).", "Together these used 3.2 vCPU-hours."]}}